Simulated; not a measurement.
{"formula": "Pd2TiSn", "space_group": "Fm-3m", "property": "relaxed structure and ground state", "method": {"name": "vdW-DF-cx", "program": "VASP 6.6.1", "in_general": "The crystal is relaxed with density functional theory in VASP, a plane-wave PAW code, using vdW-DF-cx, a nonlocal van der Waals functional, with spin. DFT starts from a learned potential's guess (PET-MAD or PET-OMat) where that lies near the starting structure, and from the starting structure too where the guess goes far. A few collinear magnetic orders are tried wherever a moment survives, and the relaxation keeps the starting symmetry unless such an order lowers it. All this is at 0 K, for perfectly ordered crystals, without zero-point energy, spin–orbit coupling or a Hubbard U. VASP gives the energies, forces and stresses, and our own optimiser moves the atoms and the cell, with the stress corrected for the finite cutoff."}, "structure": {"cell": {"a": 6.388}, "sites": [["Pd", "8c", 0.25, 0.25, 0.25], ["Ti", "4a", 0, 0, 0], ["Sn", "4b", 0.5, 0.5, 0.5]], "relaxed_in": "vdW-DF-cx", "starting_structure": "a calculated one from the Materials Cloud three-dimensional crystals database, as copied in the data set Massive Atomic Diversity", "before_relaxation": {"space_group": "Fm-3m", "cell": {"a": 6.374}, "sites": [["Pd", "8c", 0.25, 0.25, 0.25], ["Ti", "4a", 0, 0, 0], ["Sn", "4b", 0.5, 0.5, 0.5]]}}, "values": {"volume_Å3_per_atom": 16.29, "density_g_per_cm3": 9.67, "formation_energy_eV_per_atom": -0.627, "band_gap_eV": 0.0, "magnetic_order": "none"}, "notes_on_the_results": {"notes": ["Relaxed Pd₂TiSn: space group Fm-3m, 4 atoms in the primitive cell, 16.29 Å³ per atom, 9.67 g/cm³", "Neighbours: Pd has 4 Ti at 2.77 Å, 4 Sn at 2.77 Å and 6 Pd at 3.19 Å. Ti has 8 Pd at 2.77 Å and 6 Sn at 3.19 Å. Sn has 8 Pd at 2.77 Å and 6 Ti at 3.19 Å.", "Formation energy: −0.627 eV per atom, from fcc Pd (space group Fm-3m), ω-Ti (space group P6/mmm; vdW-DF-cx puts this form 14 meV per atom lower than hcp Ti) and white Sn (space group I4_1/amd; vdW-DF-cx puts this form 56 meV per atom lower than grey Sn).", "Magnetism: no moments. No lower state came from starting with parallel spins.", "Band gap (vdW-DF-cx): none, so it is a metal. The density of states at the Fermi level, averaged over about 0.1 eV, is 0.61 per eV per atom."]}, "run_times": {"this_calculation": ["VASP, vdW-DF-cx single point, 3 runs (4 atoms, light settings): from 20 s (7×7×7 k-mesh) to 36 s (7×7×7 k-mesh, spin-polarised) on 16 vCPUs (AMD EPYC), summing to 85 s.", "The learned potential PET-OMat, finite-difference Hessian to precondition DFT's relaxation, 2 runs (4 atoms): 7 s each on 4 vCPUs (Intel Xeon).", "VASP, vdW-DF-cx relaxation, 2 runs (4 atoms, 3 steps): 2.0 min (12×12×12 k-mesh) and 2.0 min (7×7×7 k-mesh) on 16 vCPUs (AMD EPYC).", "VASP, vdW-DF-cx single point with band energies (4 atoms, 9×9×9 k-mesh, bands at 72 k-points): 71 s on 16 vCPUs (AMD EPYC).", "Together these used 1.8 vCPU-hours."]}}